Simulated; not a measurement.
{"formula": "PbPaUS6", "space_group": "P-31c", "property": "electric field gradients and quadrupole couplings", "method": {"name": "r²SCAN+rVV10", "program": "dft", "known_error": "In our tests on 74 crystals, none a known magnet or with a U, 83 quadrupole couplings lay typically 10% from the measured ones, but small ones can be far off, and in four salts with nearly degenerate d orbitals Fe's Mössbauer splittings were mostly 1.6 to 3 times too large."}, "notes": ["The gradients are for atoms at rest. Vzz is the tensor's principal value of largest size. A coupling is the size of eQVzz/h, for the isotope's tabulated quadrupole moment Q (Stone, IAEA, INDC(NDS)-0833, 2021).", "Spin–orbit coupling is left out, which can move the gradients at and beside Pb, Pa and U. In our tests it moved some heavy elements' by next to nothing, and Bi's in Bi₂Se₃ by over half.", "We haven't compared a gradient at Pb with measurement, so the known error doesn't cover it.", "The gradients are those of the magnetic state, whose order, uneven filling of the orbitals or slight distortion can give a site a gradient or an asymmetry that the structure's symmetry forbids. Where it makes a site's atoms differ, the largest is given. An NQR line leaves out the hyperfine field of that order, which would split it.", "The remaining notes are on the crystal's structure and ground state.", "Few compounds of Pa have been made, so a missing competing phase is likelier than usual.", "A partly filled 5f shell has several states in r²SCAN, and a calculation can end in one that is up to 0.1 eV per atom above the lowest, with another gap and another ranking of the magnetic orders.", "The ground state's moments on uranium are the spins alone, without the orbital moments that spin–orbit coupling brings. The real moments on uranium, and their order, may be quite different, or they may vanish.", "r²SCAN puts the filled 5f levels of uranium too high and the empty ones too low, so the real gap may be much wider than r²SCAN's.", "With spin–orbit coupling a gap in r²SCAN+rVV10 is usually too narrow, so it needn't be nearer the real one than the gap without.", "r²SCAN+rVV10 can choose the wrong magnetic order, or give one to a crystal that really has none."], "caution": "The crystal's structure or ground state is in some doubt; see the notes after the results.", "structure": {"cell": {"a": 6.911, "c": 11.924}, "sites": [["Pb", "2b", 0, 0, 0], ["Pa", "2c", "1/3", "2/3", 0.25], ["U", "2d", "2/3", "1/3", 0.25], ["S", "12i", 0.0028, 0.3648, 0.6306]], "relaxed_in": "r²SCAN+rVV10", "starting_structure": "a calculated one from the Alexandria database"}, "values": {"sites": {"Pb": {"Vzz_1e21_V_per_m2": -0.084, "asymmetry": 0.0}, "Pa": {"Vzz_1e21_V_per_m2": null}, "U": {"Vzz_1e21_V_per_m2": null}, "S": {"Vzz_1e21_V_per_m2": 2.81, "asymmetry": 0.26, "Vzz_axis": "at 50° to its shortest bond (to U)", "isotope": "33S", "quadrupole_coupling_size_MHz": 4.72, "highest_NQR_line_MHz": 2.39}}}, "ground_state": {"method": "r²SCAN+rVV10", "program": "dft", "energy_above_hull_meV_per_atom": 63, "magnetic_order": "antiferromagnetic", "kind_of_order_is_decided_in_this_method": false}, "notes_on_the_results": {"notes": ["In 10²¹ V/m², Vzz comes out as +15.7 (asymmetry 0.00) at Pa and +11.6 (asymmetry 0.00) at U. That isn't given as a value, since the f shell may be partly filled, and this calculation can't be relied on for which of its orbitals are filled.", "By Löwdin's projections, S's p orbital along the axis of Vzz holds 1.45 electrons, and the two across it 1.51 each on average. These counts move charge from anions to cations, so they compare only between sites with like neighbours, and to about 0.03 electron. In our tests an imbalance of under 0.2 electron followed the gradient poorly.", "The remaining notes are on the crystal's structure and ground state.", "The magnetic order is undecided, since the lowest states are too close to rank with confidence.", "The gap depends on the order: in r²SCAN+rVV10 and on the same k-points, another state, with a net moment of 1.0 μB per formula unit, has a gap that is 0.05 eV narrower."]}, "run_times": {"this_property": ["r²SCAN+rVV10 single point with electric field gradients (18 atoms, 96 k-points, spin-polarised): 77 s on 16 vCPUs (Intel Xeon).", "r²SCAN+rVV10 single point (18 atoms, 96 k-points, spin-polarised): 92 s on 16 vCPUs (Intel Xeon).", "Together these used 45 vCPU-minutes."]}}